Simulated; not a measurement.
{"formula": "Ir2Cu3Zn4", "space_group": "C2/m", "property": "Mössbauer parameters", "of": {"nucleus": "193Ir"}, "method": {"name": "r²SCAN", "program": "dft", "known_error": "These runs use's own PAW data, which differ from the ground state's."}, "notes": ["Spin–orbit coupling is left out, which can move the gradients at and beside Ir. In our tests it moved some heavy elements' by next to nothing, and Bi's in Bi₂Se₃ by over half."], "structure": {"cell": {"a": 7.881, "b": 3.859, "c": 7.867, "beta": 102.65}, "sites": [["Ir", "4i", 0.3344, 0, 0.7795], ["Cu", "2a", 0, 0, 0], ["Cu", "4i", 0.3325, 0, 0.442], ["Zn", "4i", 0.0043, 0, 0.3366], ["Zn", "4i", 0.3327, 0, 0.111]], "relaxed_in": "r²SCAN", "starting_structure": "a calculated one from the Alexandria database"}, "values": {"sites": {"Ir": {"isomer_shift_mm_per_s": -0.35, "quadrupole_splitting_mm_per_s": -1.65, "Vzz_1e21_V_per_m2": -9.75, "asymmetry": 0.77, "Vzz_axis": "at 54° to its shortest bond (to Zn)"}}}, "ground_state": {"method": "r²SCAN", "program": "dft", "energy_above_hull_meV_per_atom": 57, "magnetic_order": "none"}, "notes_on_the_results": {"notes": ["The parameters are for atoms at rest. Velocities are for the γ ray of 73 keV. The splitting has the sign of eQVzz, for the ground level's tabulated quadrupole moment Q of +751 mb (Stone, IAEA, INDC(NDS)-0833, 2021).", "By Löwdin's projections in the DFT code, Ir's d orbitals hold 8.62 electrons, and dxy + dx²−y² − (dxz + dyz)/2 − dz² is 0.00, with z along the axis of Vzz. These counts move charge from anions to cations, so they compare only between sites with like neighbours, and to about 0.03 electron. A positive imbalance makes Vzz more positive, but uneven p orbitals, which aren't counted, often outweigh it.", "The isomer shift is against Ir metal, from the density at the nucleus by a straight line that is fitted to the measured shifts of 7 sites. So few sites make the known error itself unsure, and five of them are complex ions, which we calculated in salts of our own choice."]}, "run_times": {"this_property": ["r²SCAN single point with electric field gradients (9 atoms, 3,388 k-points): 34 s on 16 vCPUs (Intel Xeon).", "r²SCAN single point with electric field gradients on a coarser k-mesh as a check (9 atoms, 1,600 k-points): 52 s on 4 vCPUs (Intel Xeon).", "r²SCAN single point (9 atoms, 768 k-points): 21 s on 16 vCPUs (AMD EPYC).", "Together these used 18 vCPU-minutes."]}}